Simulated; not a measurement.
{"formula": "V12Sn3Sb", "space_group": "Pmmm", "property": "Mössbauer parameters", "of": {"nucleus": "119Sn"}, "method": {"name": "r²SCAN", "program": "dft", "known_error": "In our tests its isomer shifts missed 27 measured ones by 0.12 mm/s on average, and its splittings were typically a quarter off, and too large for tin(II)."}, "notes": ["The parameters are for atoms at rest. Velocities are for the γ ray of 23.87 keV. The splitting has the sign of eQVzz, for the excited level's tabulated quadrupole moment Q of −132 mb (Stone, IAEA, INDC(NDS)-0833, 2021). A site's number counts its element's sites in the structure's order.", "The hyperfine field rests on the calculated magnetic order, leaves out its orbital and dipolar parts, and isn't given as a value. At Sb in Pd₂MnSb it was 15% too large (Phys. Rev. C 13, OSTI 7362589).", "The isomer shift is against CaSnO₃ or SnO₂, from the density at the nucleus by a straight line that is fitted to the measured shifts of 27 sites. How well it ranks similar crystals hasn't been tested.", "Spin–orbit coupling is left out, which can move the gradients at and beside Sn and Sb. In our tests it moved some heavy elements' by next to nothing, and Bi's in Bi₂Se₃ by over half.", "The gradients are those of the magnetic state, whose order, uneven filling of the orbitals or slight distortion can give a site a gradient or an asymmetry that the structure's symmetry forbids.", "The remaining notes are on the crystal's structure and ground state.", "r²SCAN can give a metal moments that are too large, or that the real one lacks, and can choose the wrong order."], "caution": "The crystal's structure or ground state is in some doubt; see the notes after the results.", "values": {"sites": {"Sn1": {"isomer_shift_mm_per_s": 1.44, "quadrupole_splitting_mm_per_s": -0.22, "Vzz_1e21_V_per_m2": 2.59, "asymmetry": 0.24, "Vzz_axis": "at 85° to its shortest bond (to V)", "contact_hyperfine_field_T": null}, "Sn2": {"isomer_shift_mm_per_s": 1.42, "quadrupole_splitting_mm_per_s": -0.1, "Vzz_1e21_V_per_m2": 1.11, "asymmetry": 0.66, "Vzz_axis": "at 37° to its shortest bond (to V)", "contact_hyperfine_field_T": null}}, "mean_isomer_shift_mm_per_s": 1.43}, "structure": {"cell": {"a": 4.971, "b": 4.98, "c": 9.972}, "sites": [["V", "2m", 0, 0.2481, 0], ["V", "2n", 0, 0.2538, 0.5], ["V", "2s", 0.5, 0, 0.1245], ["V", "2s", 0.5, 0, 0.3768], ["V", "4x", 0.2502, 0.5, 0.2534], ["Sn", "1f", 0.5, 0.5, 0], ["Sn", "2q", 0, 0, 0.2522], ["Sb", "1h", 0.5, 0.5, 0.5]], "relaxed_in": "r²SCAN", "starting_structure": "a calculated one, made by putting other elements into a structure from the Materials Project or the Crystallography Open Database and relaxing it with the learned potential PET-OMat"}, "ground_state": {"method": "r²SCAN", "program": "dft", "energy_above_hull_meV_per_atom": 16, "magnetic_order": "antiferromagnetic"}, "notes_on_the_results": {"notes": ["At Sn1 the calculation gives a contact hyperfine field of zero.", "At Sn2 the calculation gives a contact hyperfine field of size 5.2 T.", "By Löwdin's projections, Sn1's valence shell holds 1.34 s and 3.45 p electrons, of which the p orbital along the axis of Vzz holds 1.15 electrons, and the two across it 1.15 each on average; Sn2's valence shell holds 1.33 s and 3.44 p electrons, of which the p orbital along the axis of Vzz holds 1.14 electrons, and the two across it 1.15 each on average. These counts move charge from anions to cations, so they compare only between sites with like neighbours, and to about 0.03 electron. In our tests an imbalance of under 0.2 electron followed the gradient poorly. In a few test crystals an s electron was worth about +3.6 mm/s of shift, and a p electron −0.4.", "The remaining notes are on the crystal's structure and ground state.", "In its magnetic order, a distortion shifts atoms by up to 0.05 Å, which is averaged out in the structure that is given."]}, "run_times": {"this_property": ["r²SCAN single point with electric field gradients, 2 runs (16 atoms, spin-polarised): 6.9 min (360 k-points) and 11 min (784 k-points) on 16 vCPUs (AMD EPYC).", "r²SCAN single point (16 atoms, 360 k-points, spin-polarised): 7.5 min on 16 vCPUs (AMD EPYC).", "Together these used 6.9 vCPU-hours."]}}